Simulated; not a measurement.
{"film": "amorphous In–Ga–Zn oxide (In:Ga:Zn = 1:1:2)", "defect": "a proton", "series": "Protons in whole cells of amorphous In–Ga–Zn oxides, from film to film", "method": "Plane-wave PAW DFT in our DFT code, at the one k-point (¼, ¼, ¼) and at the film's own fixed lattice. r²SCAN found the structures, with the middle of a smooth cutoff at 330 eV in the searches and then at 540 eV. HSE06, DD-PBE0 and HISS are single points at those structures, at 510 eV. DD-PBE0 has 1/ε∞ = 0.28 of exact exchange, by the film's calculated ε∞, and HISS is a double range-separated hybrid. An even number of electrons was relaxed without spin, and then tested for a lower magnetic state in r²SCAN, but not in the hybrids. \"HSE06, relaxed\" has each structure converged again in HSE06. The search alone was at the k-point (½, ½, ½). A site is named by the metals about its O in the perfect film. The proton was relaxed from three starts on every O, and from more on the lower ones, with no anneal of the film. The hydride was relaxed in holes throughout the cell, and again about the lowest. A minimum or a hop wasn't kept if its atoms that move over 0.5 Å are 20 or more, and form a chain across the cell, and so join their own images. A glass can relax for good when it's disturbed. So at low or limiting minima the defect was undone and the film relaxed, and any gain of over 0.05 eV was added back there, and at each minimum that is nearer to that film than to the first. That test can miss a gain, so a low site may still owe some of its depth to one. It can also find a gain that a form hadn't taken, which puts that form too high. At −1, H was also searched throughout the cell as a hydroxyl beside two electrons that metals trap, mostly by drawing two metals together as the O between them made way. That search was at (¼, ¼, ¼), and passed over any form whose undoing left the glass itself lower. Each such form has its own correction for images. It had no hops, so how fast it arises is unknown. The table's energies are r²SCAN single points at 540 eV on the search's structures. An O's lowest minimum may also be one that the search for hops came upon, and the low sites were searched hardest. The cell's lowest were relaxed again at 540 eV. A linear fit of ours, of the hybrids' energies to interatomic distances, then picked any further minima of charge +1 that a hybrid might put under the lowest, and up to three of those were converged too. One was passed over if it lay in another relaxed film, or if its own or a neighbour's undoing showed a gain in r²SCAN, or by that fit one of over half its depth in a hybrid. No value is the fit's. A formation energy has the Fermi level at the same method's conduction edge, with the atoms at rest, counts O from ½O₂ and H from ½H₂, and has Kumagai and Oba's correction for a charge's images, as the mean over the cell's converged structures at that charge. The level is the Fermi level at which the lowest forms that were found at the two charges tie, wherever they lie in the cell. It's counted from that edge, so one in the gap is negative. Lengths, charges and harmonic wavenumbers are r²SCAN's. In, Ga and Zn count as bonded to O within 2.65, 2.35 and 2.5 Å, and to H within 2.45, 2.2 and 2.25. A bond to O is broken or made if it passes that by 0.15 Å on both sides.", "film's_making": "The film is modelled by 8 cubic, periodic and stoichiometric cells of 162 atoms, with no surface and no hydrogen of their own. A learned potential cooled each from a melt, at 30 K/ps from 1,900 to 700 K, at no pressure. Most compositions were cooled more slowly, but those like this one then tend to crystallise. r²SCAN relaxed the cells to zero pressure, though a cube keeps a shear stress of about 1 GPa, and aged them: it put a vacancy (neutral, and +2) or a proton at each O, or a hydride beside each metal atom, relaxed, undid that and relaxed again, and kept any form that was over 0.04 eV lower with no O–O or metal–metal bond. A wider search can still find lower ones. A sputtered or ALD film isn't made so, and its structure may differ.", "known_errors": "In six cells of different compositions, r²SCAN's search for the proton went on with more starts at every O and about 70% more hops, which lowered the lowest site in one, by 0.06 eV. An anneal by a learned potential, of 32 ps at up to 900 K, then led to a deeper site in two, by 0.12 and 0.18 eV (9 and 15% of the long-range barrier), or in all six, by up to 0.5, if changes that span the cell count. None of those cells was of lowered density. Some of a site's depth in a hybrid may be a gain of the film's that r²SCAN lacks. The remaining tests were of defects at single sites in such films. Forms in five compositions were relaxed again in cells eight times as large, in r²SCAN at the lower cutoff and with no new search. Some bare vacancies then gave their electrons to the band, and fell by 0.4 to 1.5 eV (30% of r²SCAN's gap or more), so the small cell can hold forms that a film wouldn't. They were all three neutral ones whose filled level lay within 0.3 eV of the conduction edge, three of 13 from there to 0.7, and seven of nine at +1 within 0.6, but none of 13 deeper forms. With electrons kept at the defect, 39 levels moved by 0.05 eV (root mean square; 4% of that gap), and 81 formation energies by 0.06, but 20 others, in which more than five atoms move over 0.5 Å, by 0.18 (15%). At the same structures, 16 r²SCAN levels differed in VASP by 0.04 eV, and 40 formation energies by 0.07 (root mean squares; 3 and 5% of the gap). From each method's conduction edge, 29 levels lay on average 0.57 eV higher in r²SCAN than in the RPA with G₀W₀'s edge, and 0.40 higher in HSE06 (19 and 14% of G₀W₀'s gap). DD-PBE0's and HISS's differed from the RPA's by 2 and 5% of it (root mean squares), though their gaps are 17% wider. Those tests were made before the hydroxyl was searched at −1. With about twice the starts its energy stayed within 0.05 eV at 17 of 24 sites, fell at six, by up to 0.3 eV (about 25% of r²SCAN's gap), and rose at one, by 0.4. A site then also starts from the whole cell's other minima, which lowered about one in eight, by a median of 0.3 eV and up to 1.2. Others may be missed by as much. In cells eight times as large, 20 forms with two electrons trapped beside one H were relaxed again too. Five of the nine whose filled level lay over r²SCAN's conduction edge or within 0.3 eV of it gave them to the band, but none of 11 deeper ones. With their electrons kept, their levels moved by 0.05 eV (root mean square; 3% of r²SCAN's gap). With the hydroxyl, 13 r²SCAN levels differed in VASP by 0.02 eV (2% of the gap), and 11 lay on average 0.57 eV over the RPA's, HSE06's 0.36 over, DD-PBE0's 0.04 under and HISS's 0.06 over (19, 12, 1 and 2% of G₀W₀'s gap). The correction for images puts its whole charge at the H, which by a model of two point charges lowers its level by about 0.02 eV.", "lab_check": "We found no measured thermodynamic level or formation energy of this defect in an amorphous film, so those and their trends with composition are unchecked. r²SCAN and HSE06 make H a shallow donor in crystalline ZnO, In₂O₃ and β-Ga₂O₃, as H or muonium is observed to be, while DD-PBE0 and HISS put its (+1/−1) level 0.3 eV under β-Ga₂O₃'s conduction edge. In dense amorphous InGaZnO₄ each method makes the lowest H⁺ stabler than the lowest H⁻ up to the conduction edge, in all eight cells, and in HSE06 no neutral atom was stable at any of 58 sites, as measured carriers and muons imply. A hydroxyl beside two trapped electrons, which was searched after that check, is stabler than the cell's lowest H⁺ at the edge in one of them in DD-PBE0 and HISS, and in none in r²SCAN or HSE06. With no bar set, H⁻'s filled level there (at the 50 or so sites where it stood out from the valence band) was on average 27% shallower in HSE06 than a measured state that grows with H but may be OH's, and 3 to 6% deeper in HISS and DD-PBE0. Five of hydrogen's harmonic wavenumbers in crystalline ZnO and In₂O₃ were 5.3% from measured ones in r²SCAN (root mean square, with the stretches' anharmonicity taken out), which just misses our bar of 5%. HSE06's gap of amorphous InGaZnO₄ is 21% under measured ones, and DD-PBE0's and HISS's are 8 to 9% over.", "cell": {"name": "cell 6", "atoms": "In18 Ga18 Zn36 O90", "side_Å": 12.8, "film's_density_g/cm³": 5.67, "defects_per_cm³": "5e+20"}, "table_in_r²SCAN": {"columns": "the O and its metals; and at its lowest minimum, H's distances to that O and to the next in Å, the furthest move of an atom of the film in Å, and the energy. Energies are in eV, over the table's lowest.", "rows": ["72 InGaZn2 1.011 1.59 0.2 0.93", "73 Ga2Zn 1.009 1.65 0.6 0.70", "74 In2Zn2 1.062 1.44 1.0 0.97", "75 In2Zn2 0.989 1.87 1.0 0.89", "76 InZn3 1.002 1.60 1.1 0.75", "77 InZn2 0.997 1.81 0.5 0.20", "78 InGaZn2 1.001 1.71 0.5 2.00", "79 In2GaZn2 0.986 1.79 1.2 1.04", "80 InGaZn2 0.992 1.71 0.8 1.22", "81 Ga2Zn 0.992 1.91 0.7 0.62", "82 Zn4 0.991 1.85 0.8 0.81", "83 GaZn3 0.975 2.32 0.7 1.32", "84 Zn4 0.968 2.63 0.9 0.73", "85 InGaZn 1.002 1.90 0.9 1.10", "86 InGaZn2 0.983 1.95 0.4 1.02", "87 In2Zn 0.974 2.26 0.7 1.20", "88 GaZn2 0.970 2.71 0.2 1.14", "89 InGaZn2 0.980 1.85 0.8 0.27", "90 InGaZn 0.981 1.94 0.4 1.09", "91 InZn3 0.993 1.73 1.0 0.24", "92 InGaZn 1.001 1.60 0.4 0.51", "93 In2Ga2 1.036 1.51 0.5 2.04", "94 In2Zn2 0.975 2.03 1.2 0.94", "95 GaZn2 1.003 1.74 0.5 0.80", "96 InZn3 1.018 1.59 1.2 0.73", "97 InZn3 0.988 1.82 1.1 0.82", "98 GaZn2 1.046 1.52 0.9 0.40", "100 InGaZn2 1.022 1.56 1.2 0.73", "101 InGaZn 0.970 2.24 0.3 1.27", "102 InGaZn2 0.975 2.20 1.0 0.99", "103 Zn4 0.968 2.70 1.0 0.20", "104 GaZn2 0.971 2.36 0.3 1.35", "105 InZn3 0.974 2.00 0.6 0.90", "106 In2Zn2 0.995 1.73 1.0 0.27", "107 InGaZn2 0.993 1.73 0.6 1.17", "108 Ga2Zn 0.992 1.74 0.9 0.00", "109 In2GaZn 0.972 2.24 0.9 0.59", "110 Ga2Zn2 1.045 1.53 1.2 1.63", "111 InGaZn 1.010 1.57 0.7 0.71", "112 Ga2Zn2 0.985 1.89 1.5 1.50", "113 In2Zn2 0.969 2.78 1.1 0.88", "114 In2Zn2 0.983 1.76 0.8 0.93", "115 GaZn2 0.970 2.82 0.5 0.70", "116 InZn3 0.980 1.91 1.1 0.72", "117 In2Ga 1.009 1.69 0.5 0.53", "118 In4 0.975 1.98 1.5 0.65", "119 In2Zn2 1.002 1.55 1.0 0.61", "120 GaZn3 0.997 1.74 0.5 1.43", "121 In2GaZn 1.001 1.63 0.4 1.02", "122 In2Zn2 0.973 2.17 1.0 1.11", "123 InGaZn2 0.983 1.85 0.7 1.19", "124 Ga2Zn2 0.987 1.87 0.5 1.01", "125 InGaZn 1.008 1.62 0.6 0.54", "126 In2Ga 0.972 2.66 0.2 0.93", "127 InGa2 0.987 1.78 1.1 0.64", "128 InZn3 0.970 2.19 0.5 1.13", "129 In2Zn2 1.001 1.78 0.9 0.38", "130 In2Zn2 0.983 2.00 2.7 0.82", "131 Ga2Zn 1.012 1.67 0.3 1.26", "132 InGa2 0.996 1.57 0.9 0.91", "133 InZn3 0.986 1.77 0.6 0.89", "134 InGaZn2 1.022 1.62 0.8 0.99", "135 Ga2Zn 0.965 2.56 1.0 0.65", "136 In2Zn2 0.985 1.87 0.6 1.53", "137 GaZn2 1.022 1.65 0.5 0.36", "138 InGaZn2 0.974 2.06 0.7 0.66", "139 In2Ga 0.972 2.14 0.4 0.80", "140 InGaZn 0.978 2.27 0.5 0.19", "141 In2Zn2 0.974 2.02 0.5 0.92", "142 InZn3 1.031 1.55 1.0 1.05", "143 In2Ga 0.974 2.08 0.8 0.89", "144 Ga2Zn 0.973 2.50 0.6 1.46", "145 In2GaZn 0.982 1.88 1.3 0.77", "146 In2Zn2 0.997 1.83 1.5 0.86", "147 Ga2Zn 0.992 1.66 0.4 0.79", "148 In2GaZn 0.979 2.14 1.1 1.17", "149 Ga2Zn 0.982 1.82 0.3 0.83", "150 InGaZn 1.002 1.69 0.5 1.32", "151 InGaZn2 1.014 1.51 0.6 0.97", "152 In3Zn 0.988 1.96 0.7 0.94", "153 InGa2 0.983 1.87 1.4 0.23", "154 In2Zn2 1.003 1.73 0.7 0.99", "155 InZn2 0.999 1.74 0.4 0.38", "156 Ga2Zn 0.998 1.73 0.7 0.67", "157 In2Ga 0.974 2.40 0.6 1.10", "158 In2Zn2 1.030 1.57 0.5 0.95", "159 InGaZn2 0.991 1.85 0.7 1.40", "160 Ga2Zn 0.984 2.00 0.4 0.77", "161 In2GaZn 0.998 1.70 0.3 1.54"], "mean_eV": 0.89, "standard_deviation_eV": 0.38, "mean_by_metals_eV": {"Zn4": "0.58 at 3 sites", "InGa2": "0.60 at 3 sites", "Ga2Zn": "0.78 at 10 sites", "GaZn2": "0.79 at 6 sites", "InZn3": "0.80 at 9 sites", "InGaZn": "0.84 at 8 sites", "In2Ga": "0.85 at 5 sites", "In2Zn2": "0.87 at 15 sites", "In2GaZn": "1.02 at 5 sites", "InGaZn2": "1.04 at 13 sites", "Ga2Zn2": "1.38 at 3 sites"}}, "O_on_which_no_minimum_was_kept": {"In2GaZn": 1}, "cell's_gap_eV": {"r²SCAN": 1.37, "HSE06": 2.51, "DD-PBE0": 3.5, "HISS": 3.43, "HSE06, relaxed": 2.55}, "lowest_at_charge_+1": [{"site": "O 108 (Ga2Zn)", "its_metals_in_the_perfect_film_(and_how_many_O_each_has)": "Ga at 1.79 Å (4 O), Ga at 1.84 Å (4 O), Zn at 2.11 Å (4 O)", "hydrogen_is": "a hydroxyl", "hydrogen": [{"nearest_O_Å": 0.993, "next_O_Å": 1.74, "between_those_O_Å": 2.71, "nearest_O's_metals": "Ga at 1.89 Å (4 O), Ga at 1.93 Å (4 O)", "Bader_charge_e": 0.63}], "H's_wavenumbers_cm⁻¹": [3182, 1320, 742], "film's_change": {"furthest_move": "Zn by 0.95 Å", "move_over_0.5_Å": "2 Zn and 2 O", "bonds_broken": "3 Zn–O", "bonds_made": "2 Zn–O"}, "atoms_within_3.5_Å_xyz": "H 0.00 0.00 0.00; O 0.78 -0.08 -0.62; O -1.13 -0.14 1.32; Ga 0.21 -1.54 -1.74; Ga 1.96 1.35 -0.25; Ga -0.06 1.00 2.33; O -1.55 -1.14 -1.72; O 1.04 2.01 1.24; Zn -0.88 -2.25 1.71; O 1.01 -2.60 1.55; Ga -2.93 0.31 1.27; Zn -2.01 0.41 -2.78; O 0.53 -3.25 -1.13", "formation_energy_eV": {"r²SCAN": -1.24, "HSE06": -1.05, "DD-PBE0": -0.65, "HISS": -0.77, "HSE06, relaxed": -1.03}}, {"site": "O 108 (Ga2Zn)", "its_metals_in_the_perfect_film_(and_how_many_O_each_has)": "Ga at 1.79 Å (4 O), Ga at 1.84 Å (4 O), Zn at 2.11 Å (4 O)", "hydrogen_is": "a hydroxyl", "hydrogen": [{"nearest_O_Å": 0.989, "next_O_Å": 1.8, "between_those_O_Å": 2.77, "nearest_O's_metals": "Ga at 1.89 Å (4 O), Ga at 1.93 Å (4 O)", "Bader_charge_e": 0.62}], "H's_wavenumbers_cm⁻¹": [3268, 1296, 701], "film's_change": {"furthest_move": "Zn by 0.67 Å", "move_over_0.5_Å": "2 Zn and 2 O", "bonds_broken": "3 Zn–O", "bonds_made": "2 Zn–O"}, "atoms_within_3.5_Å_xyz": "H 0.00 0.00 0.00; O 0.77 -0.06 -0.62; O -1.15 -0.15 1.37; Ga 0.20 -1.51 -1.76; Ga 1.95 1.37 -0.26; Ga -0.08 1.04 2.35; O -1.56 -1.08 -1.74; O 1.02 2.03 1.23; Zn -0.93 -2.21 1.80; O 0.95 -2.61 1.61; Ga -2.96 0.33 1.26; Zn -1.99 0.55 -2.70; O 0.51 -3.21 -1.12", "formation_energy_eV": {"r²SCAN": -1.21, "HSE06": -1.05, "DD-PBE0": -0.65, "HISS": -0.76, "HSE06, relaxed": -1.02}}], "lowest_H⁻_at_charge_−1,_from_156_starts": [{"hydrogen_is": "H on metal", "hydrogen": [{"nearest_O_Å": 2.745, "its_metals": "Zn at 1.72 Å (3 O), In at 1.94 Å (4 O)", "Bader_charge_e": -0.45}], "H's_wavenumbers_cm⁻¹": [1457, 691, 638], "film's_change": {"furthest_move": "Zn by 0.88 Å", "move_over_0.5_Å": "1 Zn and 1 O", "bonds_broken": "1 In–O and 1 Zn–O"}, "atoms_within_3.5_Å_xyz": "H 0.00 0.00 0.00; Zn 0.62 1.58 -0.27; In -1.60 -1.02 0.42; O -0.47 -1.77 2.04; O 0.42 1.59 -2.20; O -0.40 2.72 1.01; O -2.09 -1.48 -1.53; O -2.77 0.68 1.07; O 1.70 0.35 2.58; Zn 2.92 0.09 1.09; O 2.59 1.82 0.12; Ga 0.20 -0.57 3.24; O -0.89 0.97 3.20", "formation_energy_eV": {"r²SCAN": 0.67, "HSE06": 0.51, "DD-PBE0": 0.09, "HISS": 0.13, "HSE06, relaxed": 0.47}}, {"hydrogen_is": "H on metal", "hydrogen": [{"nearest_O_Å": 2.525, "its_metals": "Zn at 1.64 Å (3 O), Zn at 1.85 Å (4 O)", "Bader_charge_e": -0.43}], "H's_wavenumbers_cm⁻¹": [1491, 1011, 483], "film's_change": {"furthest_move": "Zn by 0.98 Å", "move_over_0.5_Å": "1 Zn and 1 O", "bonds_broken": "1 Zn–O"}, "atoms_within_3.5_Å_xyz": "H 0.00 0.00 0.00; Zn -1.25 -0.12 1.06; Zn 1.43 0.61 1.01; O -0.02 1.08 2.28; Zn 1.45 -1.90 -1.00; O 2.52 -0.43 -0.52; O -0.24 -1.81 -1.92; O -0.13 1.30 -2.45; Ga -1.04 -0.31 -2.60; O -2.19 -1.83 0.52; O 1.94 -0.70 2.38; Zn -1.05 -2.99 -0.56; O 2.68 2.07 0.20; O -2.73 0.85 1.91; O 0.79 -3.35 0.23; Ga 2.95 1.16 -1.48", "formation_energy_eV": {"r²SCAN": 0.75, "HSE06": 0.55, "DD-PBE0": 0.12, "HISS": 0.13, "HSE06, relaxed": 0.52}}], "level_(+1/−1)_with_H⁻_alone_at_−1,_from_the_conduction_edge_eV": {"r²SCAN": 0.95, "HSE06": 0.78, "DD-PBE0": 0.37, "HISS": 0.45, "HSE06, relaxed": 0.75}, "methods_agree_on_its_sign": true, "lowest_hydroxyls_beside_two_trapped_electrons_at_charge_−1,_from_394_starts": [{"hydrogen_is": "a hydroxyl", "hydrogen": [{"nearest_O_Å": 0.966, "next_O_Å": 2.29, "between_those_O_Å": 2.75, "nearest_O's_metals": "Zn at 2.03 Å (4 O), In at 2.16 Å (5 O)", "Bader_charge_e": 0.56}], "trapped_electrons": {"of_the_highest_filled_level": "In with 3 O has 24% (and gains 0.83 e), Zn with 3 O has 16% (and gains 0.32 e)", "closest_of_those_metals": "In–Zn at 2.68 Å, against 3.57 in the perfect film"}, "H's_wavenumbers_cm⁻¹": [3742, 875, 577], "film's_change": {"furthest_move": "O by 3.02 Å", "move_over_0.5_Å": "2 O, 1 In and 1 Zn", "bonds_broken": "3 In–O, 1 Ga–O and 3 Zn–O", "bonds_made": "1 Ga–O and 1 Zn–O"}, "atoms_within_3.5_Å_xyz": "H 0.00 0.00 0.00; O -0.01 0.19 0.95; O 0.14 1.99 -1.13; Zn 0.39 2.18 0.81; In -1.93 -0.57 1.60; O -2.37 -1.20 -0.34; Zn 1.12 0.76 -2.42; O 0.26 -2.74 -1.68; O 2.87 0.53 -1.62; Zn 2.54 0.47 2.16; Zn -1.57 -2.96 -0.76; Zn -1.70 2.34 -1.90; O 2.35 2.27 1.22", "formation_energy_eV": {"r²SCAN": 0.27, "HSE06": 0.0, "DD-PBE0": -0.4, "HISS": -0.28, "HSE06, relaxed": -0.03}, "notes": ["The film doesn't go back once this form is undone, but in r²SCAN stays 1.07 eV over where it began, which could hide a gain of its own."]}, {"hydrogen_is": "a hydroxyl", "hydrogen": [{"nearest_O_Å": 0.966, "next_O_Å": 2.62, "between_those_O_Å": 3.27, "nearest_O's_metals": "Zn at 1.91 Å (4 O), Zn at 2.05 Å (5 O)", "Bader_charge_e": 0.58}], "trapped_electrons": {"of_the_highest_filled_level": "In with 3 O has 26% (and gains 0.85 e), In with 5 O has 9% (and gains 0.25 e)", "closest_of_those_metals": "In–In at 2.87 Å, against 3.24 in the perfect film"}, "H's_wavenumbers_cm⁻¹": [3741, 897, 498], "film's_change": {"furthest_move": "O by 1.56 Å", "move_over_0.5_Å": "2 O and 1 In", "bonds_broken": "3 In–O", "bonds_made": "1 In–O"}, "atoms_within_3.5_Å_xyz": "H 0.00 0.00 0.00; O 0.51 -0.60 0.56; Zn 2.32 -0.07 0.87; Zn -0.73 -1.61 1.84; O 0.60 0.60 -2.48; O -1.98 0.09 2.04; Ga -0.33 -1.00 -2.70; O -2.03 -0.61 -2.16; O -1.05 2.80 -1.02; O -1.56 -2.76 0.45; O 0.49 -2.48 -2.00; In -3.01 -1.57 -0.50; Ga -0.14 2.31 -2.56", "formation_energy_eV": {"r²SCAN": 0.37, "HSE06": 0.06, "DD-PBE0": -0.34, "HISS": -0.22, "HSE06, relaxed": 0.03}}, {"hydrogen_is": "a hydroxyl", "hydrogen": [{"nearest_O_Å": 0.983, "next_O_Å": 1.89, "between_those_O_Å": 2.82, "nearest_O's_metals": "Zn at 1.99 Å (4 O), In at 2.15 Å (6 O)", "Bader_charge_e": 0.6}], "trapped_electrons": {"of_the_highest_filled_level": "In with 3 O has 26% (and gains 0.80 e), Zn with 3 O has 15% (and gains 0.30 e)", "closest_of_those_metals": "In–Zn at 2.66 Å, against 4.70 in the perfect film"}, "H's_wavenumbers_cm⁻¹": [3388, 1104, 819], "film's_change": {"furthest_move": "In by 1.20 Å", "move_over_0.5_Å": "1 In and 2 Zn", "bonds_broken": "2 In–O and 2 Zn–O", "bonds_made": "1 Zn–O"}, "atoms_within_3.5_Å_xyz": "H 0.00 0.00 0.00; O 0.64 -0.65 -0.37; O -1.11 0.82 1.29; Zn 0.78 0.11 -2.20; O -0.01 1.77 -1.58; In 0.14 -2.49 0.62; Zn 0.07 0.06 2.59; Zn -2.48 -0.42 0.70; Zn 2.50 -0.11 1.26; O 1.52 1.49 1.83; O 1.32 -1.52 2.09; In 0.97 2.76 0.06; O -2.60 -0.96 -1.37; O -1.74 -2.04 1.73", "formation_energy_eV": {"r²SCAN": 0.48, "HSE06": 0.27, "DD-PBE0": -0.13, "HISS": 0.03, "HSE06, relaxed": 0.23}}], "that_level_with_the_lower_of_H⁻_and_a_hydroxyl_beside_two_trapped_electrons_eV": {"r²SCAN": 0.76, "HSE06": 0.53, "DD-PBE0": 0.13, "HISS": 0.24, "HSE06, relaxed": 0.5}, "methods_agree_on_that_one's_sign": true, "notes": ["The defect was undone at 42 minima of charge +1, and the film gained under 0.05 eV at each."], "run_times": ["rough r²SCAN relaxations of a search, in our DFT code, 176 runs (162 to 163 atoms): 109 to 2,547 s each on 4 vCPUs (AMD EPYC, Intel Xeon).", "r²SCAN single points at the search's sites, with the search for lower states, in our DFT code, 4 runs (163 atoms): 76 to 86 s each on one H200.", "r²SCAN relaxation and single point, in our DFT code, 7 runs (162 to 163 atoms): 12 to 16 s each on one H200.", "single points in HSE06, DD-PBE0, HISS, with the search for lower states, in our DFT code, 14 runs (162 to 163 atoms): 36 to 65 s each on one H200.", "HSE06 relaxation and single point, in our DFT code, 7 runs (162 to 163 atoms): 20 to 31 s each on one H200.", "rough r²SCAN relaxations of a search, in our DFT code (162 atoms): 96 s on 8 vCPUs (Intel Xeon).", "single points in r²SCAN, HSE06, DD-PBE0, HISS, with the search for lower states, in our DFT code (162 atoms): 113 s on one H200.", "single points in HSE06, with the search for lower states, in our DFT code (162 atoms): 34 s on one H200.", "the whole cell's rough r²SCAN force constants, by finite differences, in our DFT code, 12 runs (163 atoms): 117 to 161 s each on one H200.", "r²SCAN saddle search and single point, in our DFT code, 9 runs (163 atoms): 13 to 21 s each on one H200.", "single points in HSE06, DD-PBE0, HISS, with the search for lower states, in our DFT code, 5 runs (163 atoms): 39 to 47 s each on one H100.", "HSE06 saddle search and single point, in our DFT code, 8 runs (163 atoms): 28 to 38 s each on one H200.", "HSE06 saddle search and single point, in our DFT code (163 atoms): 29 s on one H100.", "the whole cell's rough r²SCAN force constants, by finite differences, in our DFT code (163 atoms): 139 s on one H100.", "the molecule H₂ in each method, in our DFT code (2 atoms): 43 s on one H200.", "r²SCAN force constants by finite differences, in our DFT code, 6 runs (163 atoms): 12 to 19 s each on one H200.", "r²SCAN relaxation and single point, in our DFT code, 4 runs (162 to 163 atoms): 153 to 563 s each on 8 vCPUs (AMD EPYC, Intel Xeon).", "HSE06 relaxation and single point, in our DFT code, 3 runs (163 atoms): 24 to 30 s each on one H100.", "r²SCAN force constants by finite differences, in our DFT code, 3 runs (163 atoms): 898 to 1,160 s each on 8 vCPUs (Intel Xeon)."]}